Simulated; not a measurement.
{"material": "amorphous SiO₂/largely crystalline HfO₂ with an oxide layer of 75% Rb and 25% Mg", "family": "dipole layers between amorphous silica and largely crystalline hafnia", "design": {"dopant": "Rb", "codopant": "Mg", "share": 25}, "added_cations_1e14_per_cm2": {"Mg": 1.81, "Rb": 5.44}, "method": "Learned potentials made this structure. NEP89 quenched the two films, and PET-MAD relaxed them, and then, with every mass set to 25 u, melted the middle of the stack at 5000 K, held it at 3200 K for 4.5 ps, cooled it to 1400 K in 9 ps and then to 100 K, and relaxed it. r²SCAN at 500 eV (PAW, Γ point, dipole correction) then relaxed it for up to 12 steps, towards 0.12 eV/Å. Atoms tagged 0 stayed where the potentials put them, and those tagged 2 moved as one body. The undoped stacks' and crystalline oxides' values were calculated beforehand in the DFT code, with the same PAW files. A threshold shift is the vacuum step of a blank, which is the same stack with a layer of HfO₂, less this stack's.", "check_against_measurements": "This method missed its check: for six elements, differences between mean shifts were 0.32 V off, where 0.25 was allowed and predicting no change gives 0.44. That supports a large change's direction, and not its size. The other quantities are unchecked. No measured shift was compared for Rb.", "limits": "There is no silicon channel, gate metal or fixed charge, and the layer was put at the interface by hand. The potentials have no explicit long-range electrostatics. PET-MAD's energies favour large dipoles more than r²SCAN's do, so it probably exaggerates differences between layers. The slab's free faces can set its gap. The melt's height is fixed by an assumed volume for each oxide, which the added thickness mostly repeats.", "note": "This is one small glass. Its step scatters from glass to glass by 0.6 to 1.2 V, depending on the layer, so only the mean of many is a prediction. A state's shares are as the DFT code divides it among the atoms, and another division would give other shares.", "zero_of_the_shifts": "The blank only adds HfO₂ to HfO₂, which should shift nothing, yet its vacuum step lies 0.26 ± 0.05 V from that of the stack with no layer, for an unknown cause. So the zero of these shifts is unsure by about that much, and those from the blank were mostly more negative than the measured ones.", "threshold_shift_of_all_cells_V": {"mean": -1.719, "standard_error": 0.12, "cells": 122, "mean_from_the_stack_with_no_layer": -1.463}, "r2SCAN": {"vacuum_step_hafnia_less_silica_eV": 0.394, "slab_gap_eV": 3.296, "highest_filled_state_shares": {"O": 0.93, "Si": 0.0, "Hf": 0.06, "Mg": 0.0, "Rb": 0.01}, "lowest_empty_state_shares": {"O": 0.6, "Si": 0.26, "Hf": 0.01, "Mg": 0.01, "Rb": 0.13}, "threshold_shift_V": -1.564, "largest_force_left_eV_per_angstrom": 0.409, "dopants": {"Mg": {"effective_coordination_number": 3.92, "oxygen_bond_angstrom": 1.958, "share_of_its_oxygens_on_Si": 0.57, "share_of_its_oxygens_on_Hf": 0.57}, "Rb": {"effective_coordination_number": 4.89, "oxygen_bond_angstrom": 2.903, "share_of_its_oxygens_on_Si": 0.56, "share_of_its_oxygens_on_Hf": 0.56}}, "Si_O_Si_bridges": 44, "oxygens_on_one_Si": 8, "O_O_bonds": 0}, "structure_from_the_learned_potentials": {"cell_angstrom": [10.5, 10.5, 29.0], "elements": "O O O O O Si Si O O O O O O O Si O O Si O O O Si Si Si Si O O Si O O O Si O Si O O O O O O O Si O O O Si O Si O O Si Si O O Si O Si O O Si Si O O O Si O Si O O Si O Si Hf Hf Hf Hf Hf O O O O Hf O O Hf O Hf Hf Hf O O O O Hf O Hf O O O O O O O O O O O O O O O Hf Hf O Hf O Hf O O O Hf O Hf O O O O Hf O Hf O Hf Hf Hf O O O O O O O O O Hf Mg Rb Rb O Rb Rb O Rb Mg O O O Rb", "tags": "1110111100111110000111101000101100000110110110000100000100101100011000012121212121222121221112221112222122112112122122121111221111112122122122111111111111111", "positions_angstrom": [[4.238, 5.238, 10.531], [3.389, 7.722, 10.485], [1.92, 4.508, 10.072], [6.349, 4.383, 5.731], [5.673, 6.849, 11.856], [4.794, 6.738, 10.448], [2.894, 4.841, 11.361], [5.864, 6.679, 9.229], [3.03, 7.819, 6.084], [0.044, 4.913, 8.462], [9.695, 8.371, 9.925], [9.329, 9.979, 20.029], [8.253, 9.177, 12.09], [7.219, 4.445, 11.913], [1.915, 0.416, 11.735], [4.617, 9.996, 6.252], [5.6, 1.878, 5.738], [1.66, 4.864, 8.518], [2.139, 3.711, 7.486], [3.362, 3.476, 12.157], [7.583, 6.364, 13.708], [7.107, 2.902, 11.408], [2.555, 8.828, 9.456], [7.954, 4.515, 5.996], [7.161, 6.106, 12.208], [3.749, 8.804, 8.433], [10.024, 2.492, 7.417], [2.183, 3.877, 5.865], [6.743, 2.829, 9.818], [4.959, 3.397, 7.811], [9.907, 0.359, 9.844], [3.695, 9.966, 17.024], [3.728, 3.622, 5.435], [8.817, 10.15, 6.132], [9.662, 0.844, 5.4], [1.021, 2.878, 5.27], [1.15, 9.013, 8.43], [5.791, 2.267, 12.188], [8.154, 6.751, 11.077], [2.187, 6.271, 7.923], [0.752, 1.621, 11.502], [4.239, 2.224, 11.653], [5.723, 0.973, 8.21], [7.2, 8.751, 9.486], [2.249, 10.115, 10.365], [6.803, 7.678, 8.283], [1.872, 5.429, 5.456], [10.202, 9.527, 8.914], [5.679, 7.827, 7.114], [3.379, 0.984, 12.223], [5.149, 3.364, 6.183], [10.038, 2.383, 5.79], [9.385, 9.998, 7.633], [8.171, 4.303, 7.611], [5.798, 0.552, 6.628], [4.243, 2.15, 10.036], [9.48, 3.697, 8.359], [8.848, 3.365, 5.25], [8.47, 1.974, 11.713], [4.233, 8.568, 6.919], [8.244, 8.359, 10.721], [9.551, 3.049, 9.839], [7.244, 10.468, 6.249], [8.555, 5.945, 5.479], [9.135, 7.288, 6.198], [5.093, 10.116, 16.186], [5.431, 2.37, 8.963], [8.223, 7.359, 7.557], [0.26, 7.228, 6.376], [1.817, 6.752, 6.412], [8.934, 8.699, 5.397], [9.784, 1.69, 10.706], [0.883, 1.309, 23.314], [7.673, 6.622, 18.464], [3.478, 3.06, 22.229], [10.252, 8.19, 19.684], [8.726, 6.559, 22.206], [3.635, 0.819, 17.928], [2.361, 4.808, 21.934], [6.138, 6.716, 19.741], [7.606, 4.81, 21.921], [4.944, 4.78, 19.395], [4.849, 3.064, 23.703], [7.291, 10.054, 23.739], [6.143, 1.308, 23.325], [3.745, 10.024, 20.223], [3.479, 6.561, 22.227], [6.851, 10.046, 17.176], [8.724, 10.059, 22.205], [2.035, 3.057, 23.75], [3.879, 8.512, 17.869], [1.538, 7.083, 16.541], [3.651, 6.745, 20.057], [6.143, 4.809, 23.323], [10.093, 3.059, 23.681], [0.887, 4.807, 23.316], [1.408, 8.65, 18.739], [2.374, 9.851, 16.05], [0.839, 2.793, 19.695], [4.888, 1.316, 21.744], [4.888, 8.31, 21.742], [7.292, 6.56, 23.737], [2.034, 6.56, 23.743], [10.286, 9.051, 14.948], [7.607, 8.309, 21.918], [10.135, 1.313, 21.724], [8.721, 3.025, 20.013], [8.001, 1.129, 18.009], [10.136, 8.313, 21.726], [3.649, 5.158, 17.959], [3.756, 3.112, 20.094], [6.145, 8.307, 23.321], [0.52, 8.824, 16.808], [7.291, 3.06, 23.739], [0.887, 8.31, 23.314], [0.22, 1.701, 14.874], [3.476, 10.062, 22.226], [4.847, 10.062, 23.698], [9.459, 7.906, 17.819], [2.033, 10.06, 23.747], [4.979, 8.453, 19.661], [7.986, 10.467, 15.512], [9.911, 1.356, 19.283], [9.868, 2.772, 17.69], [10.094, 6.56, 23.68], [4.847, 6.561, 23.702], [5.999, 10.168, 19.078], [7.743, 3.321, 18.014], [2.249, 5.756, 12.456], [2.493, 6.81, 18.284], [10.48, 0.259, 17.508], [10.322, 4.458, 19.628], [8.724, 3.06, 22.206], [4.669, 1.327, 19.602], [2.36, 1.312, 21.931], [10.136, 4.808, 21.728], [7.874, 3.012, 16.029], [2.362, 8.313, 21.933], [4.886, 4.814, 21.743], [8.893, 6.672, 20.132], [10.091, 10.065, 23.68], [7.607, 1.309, 21.928], [6.865, 8.113, 17.399], [9.271, 1.493, 16.177], [1.127, 0.037, 14.607], [2.143, 2.891, 17.173], [3.966, 8.235, 13.859], [8.976, 5.036, 18.147], [0.267, 3.761, 13.11], [5.782, 4.448, 15.005], [5.95, 2.838, 18.964], [0.361, 7.503, 12.392], [8.586, 9.385, 13.993], [1.48, 9.912, 12.864], [6.483, 5.022, 17.887], [0.937, 6.103, 19.332], [9.578, 5.822, 15.606]]}, "structure_after_r2SCAN": {"cell_angstrom": [10.5, 10.5, 29.0], "elements": "O O O O O Si Si O O O O O O O Si O O Si O O O Si Si Si Si O O Si O O O Si O Si O O O O O O O Si O O O Si O Si O O Si Si O O Si O Si O O Si Si O O O Si O Si O O Si O Si Hf Hf Hf Hf Hf O O O O Hf O O Hf O Hf Hf Hf O O O O Hf O Hf O O O O O O O O O O O O O O O Hf Hf O Hf O Hf O O O Hf O Hf O O O O Hf O Hf O Hf Hf Hf O O O O O O O O O Hf Mg Rb Rb O Rb Rb O Rb Mg O O O Rb", "tags": "1110111100111110000111101000101100000110110110000100000100101100011000012121212121222121221112221112222122112112122122121111221111112122122122111111111111111", "positions_angstrom": [[4.216, 5.158, 10.459], [3.317, 7.626, 10.408], [1.895, 4.486, 10.064], [6.349, 4.383, 5.731], [5.578, 6.814, 11.773], [4.731, 6.674, 10.367], [2.885, 4.792, 11.335], [5.84, 6.654, 9.184], [3.03, 7.819, 6.084], [0.044, 4.913, 8.462], [9.656, 8.371, 9.911], [8.182, 9.132, 19.774], [8.032, 9.088, 12.018], [7.122, 4.418, 11.951], [1.793, 0.35, 11.777], [4.617, 9.996, 6.252], [5.6, 1.878, 5.738], [1.66, 4.864, 8.518], [2.139, 3.711, 7.486], [3.331, 3.414, 12.126], [7.455, 6.503, 13.562], [7.028, 2.87, 11.426], [2.534, 8.804, 9.451], [7.954, 4.515, 5.996], [7.053, 6.085, 12.092], [3.749, 8.804, 8.433], [10.024, 2.492, 7.417], [2.183, 3.877, 5.865], [6.664, 2.86, 9.832], [4.959, 3.397, 7.811], [9.913, 0.37, 9.838], [2.717, 9.15, 16.823], [3.728, 3.622, 5.435], [8.817, 10.15, 6.132], [9.662, 0.844, 5.4], [1.021, 2.878, 5.27], [1.15, 9.013, 8.43], [5.709, 2.198, 12.166], [8.056, 6.685, 10.942], [2.187, 6.271, 7.923], [0.697, 1.618, 11.539], [4.162, 2.119, 11.636], [5.723, 0.973, 8.21], [7.159, 8.777, 9.427], [2.22, 10.045, 10.422], [6.803, 7.678, 8.283], [1.872, 5.429, 5.456], [10.202, 9.527, 8.914], [5.679, 7.827, 7.114], [3.264, 0.927, 12.267], [5.149, 3.364, 6.183], [10.038, 2.383, 5.79], [9.385, 9.998, 7.633], [8.171, 4.303, 7.611], [5.798, 0.552, 6.628], [4.176, 2.054, 10.016], [9.48, 3.697, 8.359], [8.848, 3.365, 5.25], [8.392, 1.96, 11.677], [4.233, 8.568, 6.919], [8.178, 8.322, 10.658], [9.527, 3.042, 9.83], [7.244, 10.468, 6.249], [8.555, 5.945, 5.479], [9.135, 7.288, 6.198], [4.132, 9.311, 16.002], [5.381, 2.355, 8.974], [8.223, 7.359, 7.557], [0.26, 7.228, 6.376], [1.817, 6.752, 6.412], [8.934, 8.699, 5.397], [9.74, 1.696, 10.724], [-0.289, 0.463, 23.066], [6.522, 5.783, 18.209], [2.306, 2.213, 21.981], [9.123, 7.358, 19.421], [7.554, 5.713, 21.958], [2.642, 0.01, 17.703], [1.189, 3.962, 21.685], [5.004, 5.894, 19.485], [6.434, 3.964, 21.673], [3.784, 3.949, 19.152], [3.676, 2.217, 23.454], [6.118, 9.207, 23.491], [4.97, 0.461, 23.077], [2.632, 9.197, 19.97], [2.306, 5.715, 21.978], [5.882, 9.16, 16.954], [7.552, 9.213, 21.957], [0.863, 2.211, 23.502], [2.817, 7.676, 17.619], [0.44, 6.286, 16.254], [2.506, 5.873, 19.791], [4.971, 3.963, 23.074], [8.921, 2.213, 23.433], [-0.285, 3.96, 23.068], [0.327, 7.802, 18.527], [1.405, 9.097, 15.869], [-0.319, 1.968, 19.535], [3.716, 0.469, 21.495], [3.716, 7.463, 21.494], [6.12, 5.713, 23.488], [0.861, 5.713, 23.494], [9.548, 8.547, 14.694], [6.435, 7.462, 21.67], [8.963, 0.466, 21.476], [7.559, 2.2, 19.779], [6.936, 0.314, 17.774], [8.964, 7.467, 21.478], [2.526, 4.318, 17.668], [2.62, 2.258, 19.819], [4.972, 7.46, 23.072], [-0.478, 8.104, 16.584], [6.119, 2.214, 23.49], [-0.285, 7.464, 23.065], [-0.675, 1.165, 14.824], [2.304, 9.216, 21.977], [3.675, 9.216, 23.449], [8.39, 7.195, 17.53], [0.86, 9.214, 23.498], [3.836, 7.624, 19.446], [7.038, 9.632, 15.326], [8.769, 0.525, 19.088], [8.755, 2.007, 17.507], [8.922, 5.714, 23.432], [3.675, 5.715, 23.454], [4.94, 9.255, 18.832], [6.606, 2.483, 17.777], [2.303, 5.701, 12.467], [1.371, 5.974, 18.016], [9.446, -0.49, 17.316], [9.154, 3.619, 19.386], [7.552, 2.214, 21.958], [3.617, 0.499, 19.389], [1.188, 0.465, 21.683], [8.963, 3.961, 21.48], [6.789, 2.206, 15.786], [1.19, 7.467, 21.684], [3.714, 3.968, 21.495], [7.766, 5.846, 19.862], [8.919, 9.219, 23.431], [6.434, 0.462, 21.679], [5.824, 7.201, 17.005], [8.256, 0.747, 15.952], [0.297, -0.465, 14.478], [1.038, 2.006, 17.178], [3.621, 8.154, 13.535], [7.803, 4.216, 17.895], [0.816, 3.37, 13.718], [4.833, 4.086, 14.915], [4.854, 2.011, 18.773], [0.129, 7.203, 12.49], [7.805, 8.515, 13.885], [1.242, 9.841, 12.849], [5.322, 4.182, 17.65], [-0.2, 5.222, 18.988], [8.658, 4.812, 15.457]]}, "run_times": ["melt and quench of 2 cells with the learned potential PET-MAD, 64 runs (157 atoms): 2,213 to 6,063 s each on 4 vCPUs (AMD EPYC, Intel Xeon).", "r²SCAN relaxation, 122 runs (157 atoms): 121 to 1,077 s each on 16 vCPUs (AMD EPYC, Intel Xeon).", "HSE06 single point, 4 runs (157 atoms): 434 to 821 s each on 16 vCPUs (AMD EPYC, Intel Xeon)."]}